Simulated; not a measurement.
{"formula": "Ag2AuAsTe4", "space_group": "P2/m", "property": "Mössbauer parameters", "of": {"nucleus": "197Au"}, "method": {"name": "r²SCAN+rVV10", "program": "dft", "known_error": "Those of linear gold(I) were 11 to 38% too small, and those of square-planar gold(III) up to 1.9 mm/s off, most of all where the measured one is near zero."}, "notes": ["Spin–orbit coupling is left out, which can move the gradients at and beside Au and Te. In our tests it moved some heavy elements' by next to nothing, and Bi's in Bi₂Se₃ by over half."], "structure": {"cell": {"a": 7.258, "b": 4.078, "c": 7.296, "beta": 110.95}, "sites": [["Ag", "1a", 0, 0, 0], ["Ag", "1e", 0.5, 0.5, 0], ["Au", "1f", 0, 0.5, 0.5], ["As", "1g", 0.5, 0, 0.5], ["Te", "2m", 0.2247, 0, 0.7138], ["Te", "2n", 0.2761, 0.5, 0.227]], "relaxed_in": "r²SCAN+rVV10", "starting_structure": "a calculated one from the Alexandria database"}, "values": {"sites": {"Au": {"isomer_shift_mm_per_s": null, "quadrupole_splitting_mm_per_s": 1.73, "Vzz_1e21_V_per_m2": 16.0, "asymmetry": 0.35, "Vzz_axis": "at 89° to its shortest bond (to Te)"}}}, "ground_state": {"method": "r²SCAN+rVV10", "program": "dft", "energy_above_hull_meV_per_atom": 39, "magnetic_order": "none"}, "notes_on_the_results": {"notes": ["The parameters are for atoms at rest. Velocities are for the γ ray of 77.3 keV. The splitting has the sign of eQVzz, for the ground level's tabulated quadrupole moment Q of +547 mb (Stone, IAEA, INDC(NDS)-0833, 2021).", "At Au the isomer shift comes out as +1.67 mm/s.", "By Löwdin's projections in the DFT code, Au's d orbitals hold 9.62 electrons, and dxy + dx²−y² − (dxz + dyz)/2 − dz² is −0.22, with z along the axis of Vzz. These counts move charge from anions to cations, so they compare only between sites with like neighbours, and to about 0.03 electron. A positive imbalance makes Vzz more positive, but uneven p orbitals, which aren't counted, often outweigh it.", "The isomer shift is against a source in Pt, from the density at the nucleus by a straight line that is fitted to the measured shifts of 12 sites. It misses those by nearly a fifth of their range, so the shift isn't given as a value."]}, "run_times": {"this_property": ["r²SCAN+rVV10 single point with electric field gradients (8 atoms, 1,920 k-points): 2.2 min on 16 vCPUs (Intel Xeon).", "r²SCAN+rVV10 single point with electric field gradients on a coarser k-mesh as a check (8 atoms, 960 k-points): 1.9 min on 4 vCPUs (Intel Xeon).", "r²SCAN+rVV10 single point (8 atoms, 432 k-points): 17 s on 16 vCPUs (AMD EPYC).", "Together these used 48 vCPU-minutes."]}}